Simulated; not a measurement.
{"formula": "Mo3P2", "space_group": "Pnma", "property": "relaxed structure and formation energy", "method": {"name": "r²SCAN", "program": "dft", "known_error": "On compounds other than oxides and halides in our tests, it missed measured formation enthalpies by 0.06 eV per atom and volumes by 1.6% on average. Its competing phases and elements may have used any of our builds. Put on one zero, their energies agreed within 0.13 meV per atom in nine of ten, but about one magnetic run in fifty ended in another state."}, "notes": ["A learned potential took the relaxation's first steps, and DFT finished it. No distortion of lower symmetry was looked for, except any that an order of spins or orbitals brings, so the crystal may be unstable against one.", "The hull is built from a list of measured and predicted phases of these elements, in the same method. Most of those were relaxed by a learned potential and then loosely by DFT, which in a few left the potential's cell as it was.", "In our tests the cohesive energies of 22 transition metals missed by 0.4 eV per atom on average, and a compound carries its elements' errors in proportion.", "The states at the Fermi level are averaged over about 0.1 eV.", "A label such as Mo1 counts that element's sites, in the structure's order.", "The formation energy is relative to bcc Mo and black P (measured enthalpies usually start from red P or else from white P, which lies higher).", "Our list of phases has no other structure of this formula, so none was compared."], "structure": {"cell": {"a": 9.22, "b": 3.109, "c": 9.987}, "sites": [["Mo", "4c", 0.0594, 0.25, 0.1323], ["Mo", "4c", 0.2254, 0.25, 0.7683], ["Mo", "4c", 0.3681, 0.25, 0.0463], ["P", "4c", 0.3169, 0.25, 0.4671], ["P", "4c", 0.4756, 0.25, 0.8246]], "relaxed_in": "r²SCAN", "before_relaxation": {"source": "a calculated one from the Alexandria database", "space_group": "Pnma", "cell": {"a": 9.251, "b": 3.093, "c": 10.121}, "sites": [["Mo", "4c", 0.0599, 0.25, 0.132], ["Mo", "4c", 0.2229, 0.25, 0.7692], ["Mo", "4c", 0.3681, 0.25, 0.0452], ["P", "4c", 0.3178, 0.25, 0.4663], ["P", "4c", 0.4745, 0.25, 0.8245]]}}, "values": {"formation_energy_eV_per_atom": -0.525, "energy_above_hull_meV_per_atom": 43, "cohesive_energy_eV_per_atom": 5.26, "band_gap_eV": 0.0, "states_at_fermi_level_per_eV_per_atom": 0.56, "unenhanced_sommerfeld_coefficient_mJ_per_K2_per_mol_of_atoms": 1.32, "density_g_per_cm3": 8.12, "volume_Å3_per_atom": 14.31, "magnetic_order": "none", "dimensions_of_bonding": 3, "is_polar": false, "nearest_neighbours_Å": {"Mo–P": 2.37}, "neighbours": {"Mo1": "5 P (1 at 2.45, 2 at 2.49 and 2 at 2.54 Å) and 9 Mo at 2.86 to 3.26 Å", "Mo2": "4 P (1 at 2.37, 1 at 2.48 and 2 at 2.55 Å) and 9 Mo at 2.84 to 3.21 Å [1 more P at 3.12 Å]", "Mo3": "5 P (1 at 2.43, 2 at 2.44 and 2 at 2.48 Å) and 8 Mo at 2.84 to 3.11 Å", "P1": "7 Mo at 2.44 to 2.55 Å", "P2": "7 Mo at 2.37 to 2.49 Å"}, "lowest_mixture_of_other_formulas": [{"formula": "MoP", "space_group": "P-6m2", "share_of_atoms": 0.6, "formation_energy_eV_per_atom": -0.709, "structure_is_from": "the Materials Project"}, {"formula": "Mo3P", "space_group": "I-42m", "share_of_atoms": 0.4, "formation_energy_eV_per_atom": -0.357, "structure_is_from": "the Materials Project"}], "energy_above_that_mixture_meV_per_atom": 43}, "notes_on_the_results": {"notes": ["Through its 5 P, Mo1 shares edges with 9 Mo, and corners with 12 Mo (Mo–P–Mo 72 to 161°). Through its 4 P, Mo2 shares a face with 1 Mo, edges with 3 Mo, and corners with 15 Mo (Mo–P–Mo 70 to 161°). Through its 5 P, Mo3 shares a face with 1 Mo, edges with 6 Mo, and corners with 15 Mo (Mo–P–Mo 70 to 150°).", "The relaxed crystal is itself among the listed phases, one from Alexandria.", "No lower state came from starting with parallel or opposed spins."]}, "run_times": {"relaxation_and_ground_state": ["The learned potential PET-MAD, first guess at the structure, which DFT may not use (20 atoms): 24 s on 4 vCPUs (AMD EPYC).", "r²SCAN single point, 3 runs (20 atoms): from 13 s (108 k-points, light settings) to 21 s (32 k-points, spin-polarised) on 4 vCPUs, summing to 50 s.", "r²SCAN single point, 9 runs: from 10 s (20 atoms, 108 k-points, spin-polarised, light settings) to 34 s (40 atoms, 60 k-points, spin-polarised, light settings) on 16 vCPUs (AMD EPYC), summing to 2.7 min.", "r²SCAN relaxation (20 atoms, 144 k-points, 7 steps): 18 s on 16 vCPUs (AMD EPYC).", "r²SCAN single point with band energies (20 atoms, 162 k-points, bands at 174 k-points): 19 s on 16 vCPUs (AMD EPYC).", "Together these used 58 vCPU-minutes."]}}